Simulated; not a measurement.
{"formula": "CsAcTiS4", "space_group": "P2_1/m", "property": "relaxed structure and formation energy", "method": {"name": "r²SCAN+rVV10", "program": "dft", "known_error": "On compounds with a large volume per atom in our tests, it missed measured formation enthalpies by 0.06 eV per atom and volumes by 1.7% on average."}, "notes": ["A learned potential took the relaxation's first steps, and DFT finished it. No distortion of lower symmetry was looked for, except any that an order of spins or orbitals brings, so the crystal may be unstable against one.", "The values with spin–orbit coupling rest on a further run, with no atom moved. All the others leave it out.", "The hull is built from a list of measured and predicted phases of these elements, in the same method. Most of those were relaxed by a learned potential and then loosely by DFT, which in a few left the potential's cell as it was.", "In our tests the cohesive energies of 22 transition metals missed by 0.4 eV per atom on average, and a compound carries its elements' errors in proportion.", "A label such as S1 counts that element's sites, in the structure's order.", "The formation energy is relative to bcc Cs, fcc Ac, ω-Ti (lower in r²SCAN+rVV10 than its usual form) and orthorhombic S₈.", "Our list of phases has no other structure of this formula, so none was compared.", "Actinium has no stable isotope, so this crystal is radioactive.", "The gap in r²SCAN+rVV10 is typically 20 to 30% too narrow, by our tests."], "values": {"formation_energy_eV_per_atom": -1.962, "energy_above_hull_meV_per_atom": 0, "cohesive_energy_eV_per_atom": 5.08, "band_gap_eV": 2.62, "gap_is_direct": false, "least_direct_gap_eV": 2.66, "density_g_per_cm3": 4.17, "volume_Å3_per_atom": 30.48, "magnetic_order": "none", "formation_energy_with_spin_orbit_eV_per_atom": -1.96, "band_gap_with_spin_orbit_eV": 2.62, "least_direct_gap_with_spin_orbit_eV": 2.65, "dimensions_of_bonding": 3, "is_polar": false, "nearest_neighbours_Å": {"Ti–S": 2.24, "Ac–S": 3.0, "Cs–S": 3.55}, "neighbours": {"Cs": "8 S at 3.55 to 3.74 Å", "Ac": "8 S (6 at 3.00 to 3.08 and 2 at 3.59 Å) and 2 Ti at 3.65 and 3.71 Å [1 more S at 4.18 Å]", "Ti": "4 S (1 at 2.24 and 3 at 2.25 Å) and 2 Ac at 3.65 and 3.71 Å [TiS₄ tetrahedron, angles 101 to 115°]", "S1": "1 Ti at 2.25 Å, 3 Ac (1 at 3.05 and 2 at 3.59 Å) and 1 Cs at 3.55 Å", "S2": "1 Ti at 2.24 Å, 1 Ac at 3.00 Å and 3 Cs (2 at 3.59 and 1 at 3.60 Å)", "S3": "1 Ti at 2.25 Å, 2 Ac at 3.03 and 3.08 Å and 2 Cs at 3.70 and 3.74 Å"}, "lowest_mixture_of_other_formulas": [{"formula": "Cs2TiS3", "space_group": "Cmcm", "share_of_atoms": 0.343, "formation_energy_eV_per_atom": -1.66, "structure_is_from": "the Materials Project"}, {"formula": "Ac2S3", "space_group": "Pnma", "share_of_atoms": 0.286, "formation_energy_eV_per_atom": -2.557, "structure_is_by_analogy": true}, {"formula": "CsTi3S6", "space_group": "P-31m", "share_of_atoms": 0.286, "formation_energy_eV_per_atom": -1.639, "structure_is_from": "our own calculations"}, {"formula": "AcS2", "space_group": "Pnma", "share_of_atoms": 0.086, "formation_energy_eV_per_atom": -2.207, "structure_is_by_analogy": true}], "energy_above_that_mixture_meV_per_atom": -5}, "structure": {"cell": {"a": 6.959, "b": 6.813, "c": 9.489, "beta": 108.48}, "sites": [["Cs", "2e", 0.2168, 0.25, 0.4347], ["Ac", "2e", 0.2669, 0.25, 0.9512], ["Ti", "2e", 0.7055, 0.25, 0.8186], ["S", "2e", 0.8977, 0.25, 0.0588], ["S", "2e", 0.9064, 0.25, 0.6748], ["S", "4f", 0.5095, 0.0055, 0.2146]], "relaxed_in": "r²SCAN+rVV10", "before_relaxation": {"source": "a calculated one from the Alexandria database", "space_group": "P2_1/m", "cell": {"a": 7.083, "b": 6.884, "c": 9.662, "beta": 107.35}, "sites": [["Cs", "2e", 0.2194, 0.25, 0.4347], ["Ac", "2e", 0.2685, 0.25, 0.9502], ["Ti", "2e", 0.7163, 0.25, 0.8271], ["S", "2e", 0.9055, 0.25, 0.06], ["S", "2e", 0.9158, 0.25, 0.6835], ["S", "4f", 0.4975, 0.0035, 0.2052]]}}, "notes_on_the_results": {"notes": ["Through its 8 S, Ac shares edges with 4 Ac and 4 Ti, and corners with 2 Ac. Through its 4 S, Ti shares edges with 4 Ac. That count leaves out Cs.", "The relaxed crystal is itself among the listed phases, one from Alexandria.", "No moments survive from a start with parallel spins.", "The band gap is indirect, from a point near k = (0.32, 0, 0.29) to a point near k = (0.2, 0, 0). At their nearest, the two edges' k-points lie 0.26 Å⁻¹ apart. The least direct gap lies at a point near k = (0.26, 0, 0.03). Here k is in the reciprocal axes of the conventional cell."]}, "run_times": {"relaxation_and_ground_state": ["The learned potential PET-MAD, first guess at the structure, which DFT may not use (14 atoms): 8 s on 4 vCPUs (Intel Xeon).", "r²SCAN+rVV10 single point, 2 runs (14 atoms): 42 s (18 k-points) and 1.7 min (24 k-points, spin-polarised) on 4 vCPUs (Intel Xeon).", "r²SCAN+rVV10 single point (14 atoms, 96 k-points): 20 s on 16 vCPUs (AMD EPYC).", "r²SCAN+rVV10 relaxation (14 atoms, 24 k-points, 11 steps): 1.8 min on 16 vCPUs (AMD EPYC).", "r²SCAN+rVV10 single point with band energies, 3 runs (14 atoms, 24 k-points): from 10 s (bands at 33 k-points) to 25 s (bands at 76 k-points) on 16 vCPUs, summing to 48 s.", "r²SCAN+rVV10+SOC single point with band energies (14 atoms, 18 k-points, bands at 14 k-points): 61 s on 16 vCPUs (AMD EPYC).", "Together these used 74 vCPU-minutes."]}}